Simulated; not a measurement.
{"formula": "MgGa12Al6", "space_group": "R-3m", "property": "optical response and colour of a metal", "method": {"name": "r²SCAN", "program": "dft", "known_error": "In our tests on 21 metals, its reflectance near 633 nm missed the measured one by 4 percentage points in the median, but by 19 to 28 in copper, TiN and AuAl₂, and in an earlier test by 38 in VN."}, "notes": ["The spectrum is that of independent particles, without local fields or spin–orbit coupling. The free electrons' damping isn't calculated, but taken as 0.1 eV. The transitions between bands are smeared by 0.1 eV, and their lifetimes, which would smooth peaks and dips, are left out.", "A reflectance is a flat surface's at normal incidence, and the colour is that of its mirror reflection in daylight. They and ε are means over polarisations. The film is free-standing and has that mean ε, and the sunlight is AM1.5G. The sphere is far smaller than the wavelength, and a value for a range is a mean over photon energy.", "The lowest plasmon is taken as the first energy at which ε₁ rises through zero with an ε₂ under 2, or under 5 if that zero is sharp. The strongest peak of energy loss can lie far higher. Over 8 eV ε₁ often grazes zero, so the plasmon can be many eV wide, and another zero could have counted. Its energy hasn't been tested against measurement."], "values": {"unscreened_plasma_energy_of_free_electrons_eV": 6.01, "least_unscreened_plasma_energy_over_polarisations_eV": 4.6, "polarisation_of_plasmon_and_onset": "across c", "lowest_plasmon_eV": 14.07, "interband_onset_eV": null, "reflectance_percent": {"450 nm": 83, "550 nm": 85, "633 nm": 85, "650 nm": 85}, "permittivity_at_633_nm": {"ε1": -39, "ε2": 26}, "interband_ε2": {"0.5 eV": 312, "0.75 eV": 152, "1 eV": 94, "1.25 eV": 61, "1.5 eV": 42, "2 eV": 25, "3 eV": 10, "5 eV": 2.4}, "plasmonic_quality_−ε1/ε2_at_633_nm": 1.5, "colour_CIELAB": {"L*": 94, "a*": 0, "b*": 1, "C*": 1}, "sunlight_absorbed_by_an_opaque_piece_percent": 14, "daylight_through_a_10_nm_film_percent": 11, "width_of_hyperbolic_range_eV": 0.0, "absorption_of_a_small_sphere_in_water_um2_per_um3": {"400 to 700 nm": 5.2, "700 to 1350 nm": 1.2}, "mean_interband_ε2_from_800_to_2500_nm": 113}, "structure": {"cell": {"a": 11.937, "c": 8.475}, "sites": [["Mg", "3a", 0, 0, 0], ["Ga", "18g", 0.3892, 0, 0.5], ["Ga", "18h", 0.0801, 0.9199, 0.2729], ["Al", "18h", 0.1327, 0.8673, 0.5625]], "relaxed_in": "r²SCAN", "starting_structure": "a calculated one from the Alexandria database"}, "ground_state": {"method": "r²SCAN", "program": "dft", "energy_above_hull_meV_per_atom": 100, "magnetic_order": "none"}, "notes_on_the_results": {"notes": ["The free electrons' plasma energy is 6.01 eV (6.6 across c and 4.6 along c). The plasmon is given for light polarised across c, where the crystal conducts best. With the transitions between bands, the lowest plasmon lies at 14.07 eV, where that polarisation's ε₁ rises through zero and ε₂, with the free electrons' part, is 0.08.", "For light polarised across c, the ε₂ of the transitions between bands is already over 1 at 0.3 eV, the lowest energy that is looked at, so no onset is given. A clear window, in which it stays under 1 just above the plasmon, is looked for only where the plasmon lies under 5 eV.", "At 633 nm, depending on the polarisation, it reflects 87% across c and 80% along c, a contrast of 7 points.", "The absorption of a small sphere of it in water has no strong, clear peak between 0.5 and 5 eV, but rises to 44 μm² per μm³ by 5 eV. The sphere's plasmon needs ε₁ near −3.5 and a small ε₂."]}, "run_times": {"this_property": ["r²SCAN single point with independent-particle optics (19 atoms, 6×6×6 k-mesh, 198 bands, k·p interpolation between the k-points): 47 s on 16 vCPUs (Intel Xeon)."]}}